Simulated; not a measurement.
{"formula": "LaYSe3", "space_group": "Pnma", "property": "electric field gradients and quadrupole couplings", "method": {"name": "r²SCAN+rVV10", "program": "dft", "known_error": "In our tests on 74 crystals, 83 quadrupole couplings of various elements lay typically 10% from the measured ones, and within 25% four times in five, though small ones can be far off."}, "notes": ["The gradients are for atoms at rest. Vzz is the tensor's principal value of largest size. A coupling is the size of eQVzz/h, for the isotope's tabulated quadrupole moment Q (Stone, IAEA, INDC(NDS)-0833, 2021). A site's number counts its element's sites in the structure's order."], "caution": "Some of these results are doubtful; see the notes after them.", "structure": {"cell": {"a": 7.782, "b": 4.198, "c": 16.047}, "sites": [["La", "4c", 0.1396, 0.25, 0.2001], ["Y", "4c", 0.272, 0.25, 0.9567], ["Se", "4c", 0.0099, 0.25, 0.3951], ["Se", "4c", 0.1526, 0.25, 0.7846], ["Se", "4c", 0.3742, 0.25, 0.5602]], "relaxed_in": "r²SCAN+rVV10", "starting_structure": "a calculated one from the Alexandria database"}, "values": {"sites": {"La": {"Vzz_1e21_V_per_m2": -7.43, "asymmetry": 0.21, "Vzz_axis": "along b", "isotope": "139La", "quadrupole_coupling_size_MHz": 37.0, "highest_NQR_line_MHz": 7.89}, "Y": {"Vzz_1e21_V_per_m2": -2.59, "asymmetry": 0.82}, "Se1": {"Vzz_1e21_V_per_m2": -6.02, "asymmetry": 0.2}, "Se2": {"Vzz_1e21_V_per_m2": 5.17, "asymmetry": 0.66}, "Se3": {"Vzz_1e21_V_per_m2": -4.79, "asymmetry": 0.59}}}, "ground_state": {"method": "r²SCAN+rVV10", "program": "dft", "energy_above_hull_meV_per_atom": 3, "magnetic_order": "none"}, "notes_on_the_results": {"notes": ["Where the asymmetry is near 1, Vzz's sign and axis say little.", "The remaining notes are on the crystal's structure and ground state.", "At its size, the gap in r²SCAN+rVV10 is typically 20 to 40% too narrow, by our tests, and can be under half the real one."]}, "run_times": {"this_property": ["r²SCAN+rVV10 single point with electric field gradients (20 atoms, 80 k-points): 14 s on 16 vCPUs (AMD EPYC)."]}}